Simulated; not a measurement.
{"material": "amorphous Ca₀.₆Be₀.₄O₁ on GaN", "family": "amorphous insulators on GaN and silicon carbide", "design": {"channel": "GaN", "host": "Ca", "guest": "Be", "share": 0.4, "nitrogen": 0}, "what": "one cell of amorphous Ca₀.₆Be₀.₄O₁", "formula": "Be25Ca38O63", "method": "Quenched from the melt with the learned potential PET-MAD, which also gave the vibrations, and relaxed with its cell in r²SCAN (our DFT code). The gap with vibrations is from one snapshot, so its difference from the gap at rest is noisy. A gap is at Γ. It passes over one filled level for every 20 anions, and up to as many empty ones that are spread over fewer than ten atoms. The optical permittivity is from r²SCAN in VASP.", "check_against_measurements": {"summary": "Barriers for holes were compared with 18 photoemission values from three groups, mostly of simple oxides on GaN. A change of insulator within one group's values was 0.63 eV off, against 1.03 eV for predicting no change, but among the metal oxides alone it was hardly better than predicting no change. Barriers for electrons failed the same check (1.6 eV off, no better than no change), and oxynitrides, the interface's own dipole and the other properties are unchecked.", "properties": {"barrier for holes": {"bar": "missed, with an error in a change of 0.63 eV, where 0.5 was allowed and predicting no change gives 1.03", "least_change_taken_as_resolved": "0.65 eV"}}, "failed": {"barrier for electrons": "an error in a change of 1.63 eV, against a bar of 0.50 and 1.60 for predicting no change"}}, "known_limit": "Against 12 measured cases on GaN and SiC, ten of this method's conduction edges were within about 0.8 eV, as often high as low. MgO's was about 3 eV too low, and that of an oxide of Al and Ti 1.5 eV too high. So a change in the barrier for electrons between insulators was no better than predicting none.", "caveats": ["By our own rule, a cell is partly crystallised if its cations' strongest Bragg peak is over half a perfect crystal's. Glassy ones have 0.15 to 0.4 of it, and some lie between.", "The hybrid's gaps of these glasses can miss those of real films by about 2 eV either way. Silica's is 9.9 eV against a measured 8.9 (Afanas'ev and Stesmans, 2000), and MgO's barriers on GaN are 2.3 eV for holes and 0.1 for electrons, against a measured 1.2 and 2.8 (Supardan and colleagues, 2019)."], "quench_ps": 14.7, "partly_crystallised": false, "density_g_cm3": 2.61, "optical_permittivity_zz": 2.886, "gap_ev": {"r2scan": 3.252, "hse06": 4.093, "dielectric_dependent_pbe0": 5.609, "dielectric_dependent_pbe0_with_vibrations": 5.598}, "cations": {"Be": {"anions_around": 3.32, "median_bond_angstrom": 1.572}, "Ca": {"anions_around": 5.868, "median_bond_angstrom": 2.381}}, "largest_force_left_ev_angstrom": 0.048, "structure_from_learned_potential": {"lattice_angstrom": [[12.22, 0.0, 0.0], [0.0, 12.22, 0.0], [0.0, 0.0, 12.22]], "sites_fractional": [["O", 0.3616, 0.0672, 0.7615], ["Ca", 0.7105, 0.6989, 0.8606], ["O", 0.2994, 0.1787, 0.2516], ["Be", 0.3906, 0.0929, 0.261], ["O", 0.4626, 0.1024, 0.3685], ["O", 0.018, 0.8292, 0.4707], ["O", 0.0216, 0.0015, 0.882], ["Ca", 0.8677, 0.1977, 0.2147], ["Be", 0.7234, 0.0455, 0.1415], ["Be", 0.9984, 0.7236, 0.531], ["O", 0.0021, 0.95, 0.2432], ["O", 0.668, 0.8594, 0.9401], ["O", 0.31, 0.41, 0.1689], ["O", 0.5836, 0.5081, 0.6263], ["Ca", 0.4766, 0.634, 0.7043], ["O", 0.4721, 0.9189, 0.9428], ["Ca", 0.8424, 0.9321, 0.9345], ["O", 0.2653, 0.3683, 0.9328], ["Be", 0.8555, 0.727, 0.0233], ["Be", 0.2384, 0.7318, 0.6909], ["Be", 0.8859, 0.9377, 0.1782], ["Ca", 0.3075, 0.9873, 0.0231], ["Ca", 0.0653, 0.7169, 0.0369], ["Ca", 0.4514, 0.4185, 0.8727], ["Be", 0.2449, 0.2551, 0.882], ["Be", 0.6795, 0.6261, 0.37], ["O", 0.8444, 0.0392, 0.0963], ["Be", 0.0983, 0.9107, 0.1734], ["Ca", 0.0566, 0.1456, 0.0047], ["Be", 0.3512, 0.1933, 0.7219], ["O", 0.1738, 0.5808, 0.0115], ["O", 0.416, 0.0177, 0.1654], ["O", 0.3247, 0.4427, 0.5155], ["O", 0.047, 0.2559, 0.1518], ["Be", 0.6137, 0.5507, 0.5165], ["O", 0.2228, 0.2321, 0.7605], ["O", 0.7682, 0.3537, 0.2119], ["Ca", 0.2434, 0.6013, 0.4464], ["O", 0.6973, 0.1352, 0.2258], ["Be", 0.2193, 0.8146, 0.8294], ["Ca", 0.2123, 0.5375, 0.8352], ["O", 0.3071, 0.715, 0.5849], ["O", 0.7722, 0.8452, 0.7398], ["O", 0.2253, 0.9511, 0.3413], ["Be", 0.2423, 0.8376, 0.2885], ["Be", 0.2914, 0.4849, 0.6305], ["Ca", 0.481, 0.3571, 0.6062], ["Ca", 0.626, 0.0134, 0.3424], ["O", 0.4097, 0.5962, 0.1234], ["Ca", 0.2372, 0.6209, 0.1865], ["O", 0.1224, 0.9932, 0.0788], ["O", 0.7685, 0.6417, 0.0419], ["O", 0.5115, 0.3127, 0.3164], ["Ca", 0.1679, 0.0535, 0.7397], ["O", 0.7857, 0.715, 0.3807], ["Ca", 0.5016, 0.1196, 0.8677], ["O", 0.1786, 0.8505, 0.9394], ["O", 0.3593, 0.207, 0.5889], ["Ca", 0.707, 0.781, 0.178], ["Ca", 0.4011, 0.8955, 0.7221], ["O", 0.0065, 0.6211, 0.1967], ["Ca", 0.3569, 0.2508, 0.0845], ["Be", 0.7316, 0.8433, 0.3733], ["Ca", 0.1934, 0.8807, 0.5185], ["O", 0.541, 0.609, 0.8842], ["O", 0.3628, 0.4922, 0.7302], ["Ca", 0.8818, 0.551, 0.4911], ["O", 0.6023, 0.8356, 0.3336], ["Be", 0.4057, 0.4709, 0.1177], ["O", 0.5431, 0.7666, 0.093], ["Ca", 0.6065, 0.2855, 0.1526], ["O", 0.5903, 0.2238, 0.4964], ["O", 0.9108, 0.7448, 0.9121], ["O", 0.9751, 0.1569, 0.383], ["O", 0.7398, 0.9237, 0.4778], ["Ca", 0.595, 0.5735, 0.0663], ["O", 0.1635, 0.8042, 0.1876], ["O", 0.7138, 0.5115, 0.4455], ["O", 0.1112, 0.0695, 0.5538], ["Ca", 0.3228, 0.3476, 0.3399], ["Be", 0.5168, 0.2143, 0.3941], ["Ca", 0.9583, 0.7708, 0.296], ["O", 0.5695, 0.8016, 0.6656], ["Be", 0.1066, 0.5881, 0.6311], ["O", 0.6535, 0.6043, 0.2443], ["O", 0.4979, 0.4078, 0.0567], ["O", 0.0703, 0.6199, 0.5131], ["O", 0.2388, 0.1575, 0.9665], ["Ca", 0.4658, 0.8026, 0.4835], ["Be", 0.6542, 0.8844, 0.7183], ["Be", 0.0384, 0.5407, 0.2868], ["O", 0.122, 0.673, 0.723], ["Ca", 0.8234, 0.5268, 0.2028], ["Be", 0.5741, 0.8745, 0.0369], ["Be", 0.0733, 0.1521, 0.4663], ["Be", 0.098, 0.9432, 0.9606], ["O", 0.8892, 0.8196, 0.1051], ["O", 0.314, 0.7309, 0.8092], ["O", 0.518, 0.1604, 0.0439], ["Ca", 0.2007, 0.3035, 0.5954], ["Be", 0.5215, 0.052, 0.1075], ["Ca", 0.9132, 0.981, 0.429], ["O", 0.1633, 0.2378, 0.4292], ["Ca", 0.7356, 0.7653, 0.5676], ["O", 0.5934, 0.9861, 0.77], ["O", 0.3855, 0.9532, 0.5489], ["Ca", 0.4904, 0.703, 0.2609], ["Ca", 0.4143, 0.7146, 0.9712], ["O", 0.3132, 0.7382, 0.3315], ["Be", 0.5798, 0.9192, 0.8767], ["Ca", 0.5071, 0.0882, 0.5978], ["O", 0.623, 0.9736, 0.1113], ["O", 0.1635, 0.4785, 0.6518], ["Ca", 0.2964, 0.0904, 0.4585], ["Ca", 0.1325, 0.1017, 0.257], ["O", 0.9008, 0.6941, 0.6059], ["O", 0.4602, 0.2634, 0.7714], ["Ca", 0.6842, 0.3476, 0.3816], ["Ca", 0.9647, 0.7904, 0.7458], ["Ca", 0.1553, 0.4122, 0.0782], ["O", 0.8018, 0.9128, 0.2783], ["O", 0.1987, 0.8697, 0.7157], ["O", 0.9428, 0.4776, 0.341], ["Ca", 0.0487, 0.3338, 0.327], ["O", 0.5722, 0.6518, 0.4531], ["O", 0.1555, 0.4956, 0.3039]]}, "structure_after_r2scan": {"lattice_angstrom": [[11.599, -0.032, -0.116], [-0.032, 12.376, 0.412], [-0.116, 0.412, 12.229]], "sites_fractional": [["O", 0.3608, 0.0741, 0.7007], ["Ca", 0.7174, 0.7045, 0.8486], ["O", 0.2883, 0.1631, 0.1872], ["Be", 0.3902, 0.1042, 0.2443], ["O", 0.438, 0.1477, 0.352], ["O", 0.9833, 0.8233, 0.4996], ["O", 0.0304, 0.0151, 0.8839], ["Ca", 0.8471, 0.1888, 0.208], ["Be", 0.7332, 0.0131, 0.1567], ["Be", 0.9712, 0.708, 0.5449], ["O", 0.0114, 0.9395, 0.2573], ["O", 0.6716, 0.8545, 0.9253], ["O", 0.2788, 0.4054, 0.1414], ["O", 0.591, 0.5071, 0.6713], ["Ca", 0.471, 0.6475, 0.7051], ["O", 0.468, 0.9223, 0.9354], ["Ca", 0.847, 0.9417, 0.9307], ["O", 0.1534, 0.327, 0.9199], ["Be", 0.8618, 0.7319, 0.0302], ["Be", 0.2401, 0.7438, 0.697], ["Be", 0.8977, 0.9357, 0.1786], ["Ca", 0.3333, 0.9995, 0.0527], ["Ca", 0.0807, 0.7358, 0.0337], ["Ca", 0.5092, 0.4339, 0.84], ["Be", 0.2138, 0.2478, 0.8446], ["Be", 0.6862, 0.6308, 0.3969], ["O", 0.8601, 0.0401, 0.0975], ["Be", 0.1046, 0.9064, 0.1781], ["Ca", 0.0591, 0.1547, 0.9981], ["Be", 0.3543, 0.2076, 0.6824], ["O", 0.145, 0.5761, 0.0153], ["O", 0.4518, 0.0111, 0.1977], ["O", 0.3487, 0.4678, 0.5641], ["O", 0.0298, 0.2483, 0.1539], ["Be", 0.6252, 0.5618, 0.5618], ["O", 0.2238, 0.2461, 0.7201], ["O", 0.7667, 0.3592, 0.1987], ["Ca", 0.2565, 0.5979, 0.4701], ["O", 0.6657, 0.1172, 0.2003], ["Be", 0.2356, 0.8368, 0.8306], ["Ca", 0.173, 0.5245, 0.8442], ["O", 0.3113, 0.7436, 0.5874], ["O", 0.8046, 0.8787, 0.7308], ["O", 0.2481, 0.917, 0.363], ["Be", 0.2495, 0.8152, 0.2974], ["Be", 0.29, 0.4793, 0.6723], ["Ca", 0.5052, 0.3639, 0.5861], ["Ca", 0.5793, 0.0092, 0.3506], ["O", 0.4027, 0.5851, 0.1207], ["Ca", 0.2214, 0.5871, 0.2012], ["O", 0.1311, 0.9943, 0.0843], ["O", 0.7815, 0.6396, 0.0623], ["O", 0.5069, 0.3404, 0.2981], ["Ca", 0.1642, 0.0612, 0.7327], ["O", 0.784, 0.7275, 0.3804], ["Ca", 0.4641, 0.1142, 0.8595], ["O", 0.1979, 0.8636, 0.9429], ["O", 0.3714, 0.2358, 0.5525], ["Ca", 0.7098, 0.7787, 0.1819], ["Ca", 0.4228, 0.9027, 0.6947], ["O", 0.0243, 0.5986, 0.2493], ["Ca", 0.3373, 0.2639, 0.0363], ["Be", 0.716, 0.8479, 0.3665], ["Ca", 0.1627, 0.8769, 0.5251], ["O", 0.5561, 0.6079, 0.8905], ["O", 0.3455, 0.5076, 0.7788], ["Ca", 0.8867, 0.506, 0.5492], ["O", 0.5874, 0.8273, 0.3223], ["Be", 0.3879, 0.4662, 0.0979], ["O", 0.5459, 0.7584, 0.0871], ["Ca", 0.5915, 0.2834, 0.1415], ["O", 0.6092, 0.2459, 0.4753], ["O", 0.917, 0.755, 0.9181], ["O", 0.9619, 0.1485, 0.3797], ["O", 0.7231, 0.9261, 0.4643], ["Ca", 0.5998, 0.5664, 0.0696], ["O", 0.1667, 0.7977, 0.1948], ["O", 0.7134, 0.5173, 0.4836], ["O", 0.1081, 0.0524, 0.544], ["Ca", 0.3118, 0.3126, 0.3028], ["Be", 0.5189, 0.2414, 0.3823], ["Ca", 0.9736, 0.7582, 0.3151], ["O", 0.5959, 0.7977, 0.7064], ["Be", 0.1015, 0.5903, 0.6302], ["O", 0.6552, 0.5872, 0.2755], ["O", 0.4806, 0.4056, 0.0334], ["O", 0.0565, 0.6196, 0.5069], ["O", 0.2577, 0.1429, 0.917], ["Ca", 0.449, 0.8072, 0.4565], ["Be", 0.6761, 0.8978, 0.7303], ["Be", 0.0444, 0.5208, 0.3542], ["O", 0.126, 0.6725, 0.7147], ["Ca", 0.8389, 0.5326, 0.2171], ["Be", 0.5771, 0.8699, 0.0258], ["Be", 0.0722, 0.1383, 0.4566], ["Be", 0.1163, 0.9576, 0.9626], ["O", 0.9027, 0.8161, 0.1154], ["O", 0.3263, 0.7525, 0.8032], ["O", 0.4973, 0.1525, 0.0366], ["Ca", 0.2089, 0.3334, 0.5483], ["Be", 0.5553, 0.0607, 0.1219], ["Ca", 0.8992, 0.9783, 0.4265], ["O", 0.1685, 0.2145, 0.4052], ["Ca", 0.7388, 0.7776, 0.5734], ["O", 0.5999, 0.9984, 0.764], ["O", 0.4664, 0.9705, 0.523], ["Ca", 0.487, 0.6868, 0.251], ["Ca", 0.4139, 0.7102, 0.9653], ["O", 0.3181, 0.7093, 0.3329], ["Be", 0.5787, 0.9251, 0.8691], ["Ca", 0.5477, 0.1122, 0.6039], ["O", 0.6355, 0.9615, 0.0889], ["O", 0.1511, 0.4777, 0.6556], ["Ca", 0.3129, 0.0815, 0.4821], ["Ca", 0.1228, 0.0978, 0.2524], ["O", 0.8883, 0.6644, 0.634], ["O", 0.4717, 0.2627, 0.7463], ["Ca", 0.6798, 0.3955, 0.3602], ["Ca", 0.9778, 0.7991, 0.7446], ["Ca", 0.1024, 0.405, 0.0687], ["O", 0.7876, 0.9281, 0.261], ["O", 0.1837, 0.8769, 0.7174], ["O", 0.9322, 0.4534, 0.3868], ["Ca", 0.0254, 0.3175, 0.3252], ["O", 0.5819, 0.6671, 0.5], ["O", 0.1665, 0.4608, 0.3625]]}, "run_times": ["r²SCAN and HSE06 on the channel's crystal in our DFT code (4 atoms): 11 s on 16 vCPUs (Intel Xeon).", "melt, quench and vibrations of the glass with PET-MAD, 6 runs (126 atoms): 2,873 to 4,434 s each on 4 vCPUs (AMD EPYC).", "r²SCAN relaxation of the glass in our DFT code, 6 runs (126 atoms): 297 to 685 s each on 16 vCPUs (Intel Xeon).", "levels of the glass in our DFT code, once with HSE06 and twice with dielectric-dependent PBE0, 6 runs (126 atoms): 255 to 727 s each on 16 vCPUs (Intel Xeon).", "melt and quench of the insulator on the channel with PET-MAD, 10 runs (307 atoms): 1,385 to 1,849 s each on 16 vCPUs (AMD EPYC).", "r²SCAN relaxation of the stack in our DFT code, 10 runs (397 atoms): 502 to 1,401 s each on 16 vCPUs (Intel Xeon)."]}